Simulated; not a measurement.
{"formula": "Bi3TeSe2", "space_group": "P-3m1", "property": "optical response and colour of a metal", "method": {"name": "r²SCAN+rVV10", "program": "dft", "known_error": "In our tests on 21 metals, its reflectance near 633 nm missed the measured one by 4 percentage points in the median, but by 19 to 28 in copper, TiN and AuAl₂, and in an earlier test by 38 in VN."}, "notes": ["The spectrum is that of independent particles, without local fields or spin–orbit coupling. The free electrons' damping isn't calculated, but taken as 0.1 eV. The transitions between bands are smeared by 0.1 eV, and their lifetimes, which would smooth peaks and dips, are left out.", "A reflectance is a flat surface's at normal incidence, and the colour is that of its mirror reflection in daylight. They and ε are means over polarisations. The film is free-standing and has that mean ε, and the sunlight is AM1.5G. The sphere is far smaller than the wavelength, and a value for a range is a mean over photon energy.", "Local fields would change ε most for light polarised perpendicular to its layers.", "The remaining notes are on the crystal's structure and ground state.", "The ground state's two gaps alone don't show whether spin–orbit coupling has inverted the bands."], "caution": "Some of these results are doubtful; see the notes after them.", "structure": {"cell": {"a": 4.292, "c": 23.739}, "sites": [["Bi", "2c", 0, 0, 0.1176], ["Bi", "2d", "1/3", "2/3", 0.2934], ["Bi", "2d", "1/3", "2/3", 0.536], ["Te", "2d", "1/3", "2/3", 0.7939], ["Se", "2c", 0, 0, 0.3565], ["Se", "2d", "1/3", "2/3", 0.056]], "relaxed_in": "r²SCAN+rVV10", "starting_structure": "a calculated one from the Open Quantum Materials Database"}, "values": {"unscreened_plasma_energy_of_free_electrons_eV": null, "polarisation_of_plasmon_and_onset": "none, as they are those of the mean ε", "lowest_plasmon_eV": null, "interband_onset_eV": null, "reflectance_percent": {"450 nm": 64, "550 nm": 60, "633 nm": 55, "650 nm": 55}, "permittivity_at_633_nm": {"ε1": 23, "ε2": 29}, "interband_ε2": {"0.5 eV": 23, "0.75 eV": 20, "1 eV": 17, "1.25 eV": 16, "1.5 eV": 19, "2 eV": 30, "3 eV": 26, "5 eV": 3.3}, "colour_CIELAB": {"L*": 82, "a*": -2, "b*": -4, "C*": 5}, "sunlight_absorbed_by_an_opaque_piece_percent": 45, "daylight_through_a_10_nm_film_percent": 11, "width_of_hyperbolic_range_eV": 0.0, "absorption_of_a_small_sphere_in_water_um2_per_um3": {"400 to 700 nm": 7.0, "700 to 1350 nm": 2.3}, "mean_interband_ε2_from_800_to_2500_nm": 18}, "ground_state": {"method": "r²SCAN+rVV10", "program": "dft", "energy_above_hull_meV_per_atom": 34, "magnetic_order": "none"}, "notes_on_the_results": {"notes": ["In this method it is a semimetal, whose few free carriers depend on how the Fermi level is smeared. Their plasma energy comes out about 0.4 eV (0.5 across c and 0.1 along c), which is too rough to count as a value, and the plasmon gets none either.", "Up to 8 eV, the mean ε₂ of the transitions between bands has local peaks of 23 at 0.6 eV, 38 at 2.4 eV and 5.4 at 7.6 eV. It is already over 1 at 0.3 eV, the lowest energy that is looked at, so no onset is given.", "At 633 nm, depending on the polarisation, it reflects 57% across c and 53% along c, a contrast of 4 points.", "The absorption of a small sphere of it in water has no strong, clear peak between 0.5 and 5 eV, but rises to 142 μm² per μm³ by 5 eV. The sphere's plasmon needs ε₁ near −3.5 and a small ε₂.", "From 6.74 eV to 7.15 eV, ε₁ is negative for one polarisation and positive for another, and that is the widest of several such stretches. But to count as hyperbolic it has to be larger in size than ε₂ in both, and no such range is 0.05 eV wide. Within that stretch it comes nearest at 6.94 eV, where ε is −0.78 + 2.8i across c and 0.54 + 2.0i along c.", "The remaining notes are on the crystal's structure and ground state.", "Another structure of this formula, one from OQMD in space group P-3m1 too but with its atoms arranged differently, lies 31 meV per atom below the crystal.", "The ground state's bands, in r²SCAN+rVV10, touch or overlap only slightly, and that functional can close a real gap."]}, "run_times": {"this_property": ["r²SCAN+rVV10 single point with independent-particle optics (12 atoms, 200 k-points, 102 empty bands): 48 min on 16 vCPUs (AMD EPYC)."]}}